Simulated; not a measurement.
{"formula": "TiN", "space_group": "Fm-3m", "property": "the optical frequencies, with the atoms that move in each", "method": {"name": "lattice dynamics at Γ, starting from the crystal as relaxed in r²SCAN0", "program": "our DFT code", "run_in": "r²SCAN0", "as_run": ["Our DFT code calculated the vibrations at Γ from displacements in r²SCAN0, for the relaxed crystal. No second code here has checked a metal's vibrations in a hybrid."], "in_general": "The harmonic frequencies at the zone centre of the primitive cell are calculated in the ground state's own method and magnetic order, for a metal or an insulator. They leave out the longitudinal shift, anharmonicity and the rest of the zone, so they can't show that a crystal is stable. Against 15 or more crystals' measurements, r²SCAN's and HSE06's highest frequency was typically 2 or 3% off, more if soft. Our DFT code gives the force constants, or VASP the forces on displaced atoms, from which our own scripts take them. The scripts impose the crystal's symmetry and the acoustic sum rule, and find the modes."}, "values": {"lowest_optical_vibration_at_Γ_in_cm⁻¹": 554, "highest_vibration_at_Γ_without_the_longitudinal_shift_in_cm⁻¹": 554}, "structure": {"cell": {"a": 4.202}, "sites": [["Ti", "4a", 0, 0, 0], ["N", "4b", 0.5, 0.5, 0.5]], "relaxed_in": "r²SCAN0", "starting_structure": "a measured one from the Crystallography Open Database"}, "notes_on_the_results": {"notes": ["Our DFT code calculated the vibrations at Γ from displacements in r²SCAN0, for the relaxed crystal. No second code here has checked a metal's vibrations in a hybrid.", "Optical vibrations at Γ in cm⁻¹: 554 (×3). Its kinetic energy is 77% N and 23% Ti.", "Each element's frequency in cm⁻¹, if one of its atoms moved in every primitive cell, all in step, with the other atoms held, as a root mean square over sites and directions: Ti 264 and N 488. That leaves out the forces between an atom and its own copies, the nearest 3.0 Å away, so an atom that moved alone could be far faster. The root mean square of all the frequencies at Γ, with the three acoustic ones as zero, is 392 cm⁻¹."]}, "run_times": {"this_calculation": ["Our DFT code, r²SCAN0 finite-difference Γ-point phonons with their ground state (2 atoms, 22×22×22 k-mesh): 7.9 min on 16 vCPUs (Intel Xeon).", "Our DFT code, r²SCAN single point with band energies (2 atoms, 13×13×13 k-mesh, bands at 332 k-points): 3 s on 4 vCPUs (Intel Xeon).", "Together these used 2.1 vCPU-hours."]}}